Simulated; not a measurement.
{"formula": "BiMgO3", "space_group": "Pnma", "property": "optical response and colour of a metal", "method": {"name": "r²SCAN", "program": "dft", "known_error": "In our tests on 21 metals, its reflectance near 633 nm missed the measured one by 4 percentage points in the median, but by 19 to 28 in copper, TiN and AuAl₂, and in an earlier test by 38 in VN."}, "notes": ["The spectrum is that of independent particles, without local fields or spin–orbit coupling. The free electrons' damping isn't calculated, but taken as 0.1 eV. The transitions between bands are smeared by 0.1 eV, and their lifetimes, which would smooth peaks and dips, are left out.", "A reflectance is a flat surface's at normal incidence, and the colour is that of its mirror reflection in daylight. They and ε are means over polarisations. The film is free-standing and has that mean ε, and the sunlight is AM1.5G. The sphere is far smaller than the wavelength, and a value for a range is a mean over photon energy."], "caution": "Some of these results are doubtful; see the notes after them.", "structure": {"cell": {"a": 5.641, "b": 7.894, "c": 5.34}, "sites": [["Bi", "4c", 0.0555, 0.25, 0.4777], ["Mg", "4a", 0, 0, 0], ["O", "4c", 0.4328, 0.25, 0.6412], ["O", "8d", 0.1881, 0.5689, 0.6846]], "relaxed_in": "r²SCAN", "starting_structure": "a calculated one from the Open Quantum Materials Database"}, "values": {"unscreened_plasma_energy_of_free_electrons_eV": null, "polarisation_of_plasmon_and_onset": "none, as they are those of the mean ε", "lowest_plasmon_eV": null, "interband_onset_eV": null, "reflectance_percent": {"450 nm": 22, "550 nm": 23, "633 nm": 21, "650 nm": 20}, "permittivity_at_633_nm": {"ε1": 6.6, "ε2": 1.9}, "interband_ε2": {"0.5 eV": 24, "0.75 eV": 7.2, "1 eV": 0.71, "1.25 eV": 0.15, "1.5 eV": 0.15, "2 eV": 2.2, "3 eV": 4.0, "5 eV": 2.9}, "colour_CIELAB": {"L*": 54, "a*": -2, "b*": 1, "C*": 2}, "sunlight_absorbed_by_an_opaque_piece_percent": 72, "daylight_through_a_10_nm_film_percent": 66, "width_of_hyperbolic_range_eV": 0.45, "absorption_of_a_small_sphere_in_water_um2_per_um3": {"400 to 700 nm": 11, "700 to 1350 nm": 9.7}, "mean_interband_ε2_from_800_to_2500_nm": 4.8}, "ground_state": {"method": "r²SCAN", "program": "dft", "energy_above_hull_meV_per_atom": 86, "magnetic_order": "none"}, "notes_on_the_results": {"notes": ["In this method it is a semimetal, whose few free carriers depend on how the Fermi level is smeared. Their plasma energy comes out about 1.5 eV (2.2 along a, 1.2 along b and 0.7 along c), which is too rough to count as a value, and the plasmon gets none either.", "Up to 8 eV, the mean ε₂ of the transitions between bands has local peaks of 4.5 at 2.9 eV, 4.4 at 6.0 eV and 6.2 at 7.3 eV. It is already over 1 at 0.3 eV, the lowest energy that is looked at, so no onset is given. But it falls under 1 higher up. Counting only energies below 5 eV, it stays there longest from 0.98 eV, and that stretch ends at 1.82 eV.", "At 633 nm, depending on the polarisation, it reflects 21% along a, 22% along b and 18% along c, a contrast of 4 points.", "Between 0.5 and 5 eV, a small sphere of it in water absorbs with its most prominent peak at 1.15 eV, where its cross-section for each volume is 268 μm² per μm³ and ε is −3.5 + 0.16i for the polarisation that absorbs most. The sphere's plasmon needs ε₁ near −3.5 and a small ε₂.", "From 0.88 eV to 1.33 eV the crystal is hyperbolic: ε₁ is negative for one polarisation and positive for another, and in both larger in size than ε₂. The loss matters least at 1.20 eV, where ε is 0.52 + 0.73i along a, 4.3 + 0.13i along b and −2.3 + 0.09i along c. Its lower end is set by the positive ε₁, and just beyond it ε is 1.4 + 1.4i along b. Its upper end is set by the negative ε₁, and just beyond it ε is 0.08 + 0.04i along c.", "The remaining notes are on the crystal's structure and ground state.", "By the formula's charges, its Bi has a partly filled s shell, so in the real crystal those ions may split into two valences and open a gap. In our tests BaBiO₃, SrBiO₃ and BiO₂ were metals with one Bi site, but had gaps in lower forms with two."]}, "run_times": {"this_property": ["r²SCAN single point with independent-particle optics (20 atoms, 240 k-points, 77 empty bands): 13 min on 16 vCPUs (AMD EPYC)."]}}